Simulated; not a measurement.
{"formula": "BaPd5Si3", "space_group": "Cmcm", "property": "orbital make-up of the electronic states", "method": {"name": "r²SCAN, with Löwdin's projections of the states", "program": "our DFT code", "known_error": "In our tests on 61 crystals, our DFT code and VASP agreed within 0.05 eV on a centre and 1 point on a share nine times in ten, but another choice of orbitals often changes a share by 10 to 60% of itself, and typically moves a centre by 0.1 eV, or by 0.3 for an early metal's d and 0.7 for a metal's p."}, "notes": ["Our DFT code projects the states on free atoms' orbitals, made orthogonal by Löwdin's method, and our own script averages over energy, so counts and shares are approximate.", "A shell's centre is the mean energy of the middle 80% of its filled states, over all its element's atoms, and its marks are the means around their 10% and 90% points. Its count includes its share of the bonds, so a formally empty shell has one too.", "Energies are from the Fermi level, and states are counted down to −12 eV, or −17 for Ba 5p and Si 3p. A shell may have gaps between its marks, so its centre is a mean and needn't be a level. Weight in a distant band can pull a mark far out, and the centre too.", "Densities of states are of both spins, and are converged to about 5%, except beside narrow peaks and in dips. Those at the Fermi level are averaged over about 0.1 eV, so beside a steep edge they take in its tail.", "The rest of the states lies in shells that aren't named, such as most elements' outer s, or in no orbital, as between the atoms. Most metals' empty p shells aren't projected on, so their neighbours' counts and shares take in part of that weight.", "The empty d shell of Ba is projected on for the shares, and not for the counts.", "The d shell of Ba is wide enough to take in part of the neighbours' states, so its weight at the Fermi level can be too high.", "These states are calculated without spin–orbit coupling, which would split Ba 5p."], "values": {"filled_shells": {"Ba 5p": {"electrons_per_atom": 6.0, "centre_eV": -13.33, "lower_mark_eV": -13.6, "upper_mark_eV": -12.3}, "Pd 4d": {"electrons_per_atom": 9.3, "centre_eV": -3.6, "lower_mark_eV": -5.6, "upper_mark_eV": -1.9}, "Si 3p": {"electrons_per_atom": 2.9, "centre_eV": -3.55, "lower_mark_eV": -6.3, "upper_mark_eV": -0.5}}, "states_at_the_fermi_level_per_eV_per_atom": 0.36, "mean_states_per_eV_per_atom_in_ranges_from_the_fermi_level": {"−1.5 to 0 eV": 0.46, "−0.3 to 0 eV": 0.41, "0 to 0.3 eV": 0.31, "0 to 1.5 eV": 0.36}, "shares_at_the_fermi_level_percent": {"Si 3p": 41, "Pd 4d": 34, "Ba 5d": 11, "the rest": 14}, "states_at_the_fermi_level_per_eV_per_atom_of_its_element": {"Ba 5d": 0.37, "Pd 4d": 0.22, "Si 3p": 0.44}}, "structure": {"cell": {"a": 3.93, "b": 12.706, "c": 12.847}, "sites": [["Ba", "4c", 0, 0.1591, 0.25], ["Pd", "4a", 0, 0, 0], ["Pd", "8f", 0, 0.2024, 0.5681], ["Pd", "8f", 0, 0.4463, 0.1449], ["Si", "4c", 0, 0.8894, 0.25], ["Si", "8f", 0, 0.3838, 0.5313]], "relaxed_in": "r²SCAN", "starting_structure": "a calculated one from the Alexandria database"}, "ground_state": {"method": "r²SCAN", "program": "our DFT code", "energy_above_hull_meV_per_atom": 0, "magnetic_order": "none"}, "notes_on_the_results": {"notes": ["Within 1.5 eV of the Fermi level the density of states, per eV and atom and averaged over about 0.1 eV, is highest (0.78) at the lower end of that range. Within 1.5 eV of the Fermi level it is lowest (0.30) at +0.20 eV."]}, "run_times": {"this_property": ["Our DFT code, r²SCAN single point with density of states, 2 runs (18 atoms, 300 k-points, 1,620-point k-mesh for the density of states): 54 to 82 s each on 16 vCPUs (AMD EPYC).", "Of these, the runs added for the analysis of the shells (methods run: r²SCAN) used 14 vCPU-minutes.", "Of these, the runs added for the analysis of the Fermi level (methods run: r²SCAN) used 22 vCPU-minutes.", "A calculation may also rest on runs that weren't added for it."]}}